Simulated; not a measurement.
{"formula": "ScIn3S6", "space_group": "P2_1/m", "property": "relaxed structure and formation energy", "method": {"name": "r²SCAN", "program": "dft", "known_error": "On compounds other than oxides and halides in our tests, it missed measured formation enthalpies by 0.06 eV per atom and volumes by 1.6% on average. Its competing phases and elements may have used any of our builds. Put on one zero, their energies agreed within 0.13 meV per atom in nine of ten, but about one magnetic run in fifty ended in another state."}, "notes": ["A learned potential took the relaxation's first steps, and DFT finished it. No distortion of lower symmetry was looked for, except any that an order of spins or orbitals brings, so the crystal may be unstable against one.", "The hull is built from a list of measured and predicted phases of these elements, in the same method. Most of those were relaxed by a learned potential and then loosely by DFT, which in a few left the potential's cell as it was.", "In our tests the cohesive energies of 22 transition metals missed by 0.4 eV per atom on average, and a compound carries its elements' errors in proportion.", "A label such as In1 counts that element's sites, in the structure's order.", "The formation energy is relative to hcp Sc (ferromagnetic in r²SCAN, unlike the real metal; the moments lower that metal by about 40 meV per Sc atom), tetragonal In and orthorhombic S₈.", "Our list of phases has no other structure of this formula, so none was compared.", "The gap in r²SCAN is typically 20 to 30% too narrow, by our tests."], "structure": {"cell": {"a": 10.662, "b": 3.8, "c": 11.128, "beta": 111.35}, "sites": [["Sc", "2e", 0.1909, 0.25, 0.0446], ["In", "2e", 0.3345, 0.25, 0.4309], ["In", "2e", 0.5907, 0.25, 0.166], ["In", "2e", 0.9843, 0.25, 0.7031], ["S", "2e", 0.1067, 0.25, 0.4537], ["S", "2e", 0.2392, 0.25, 0.8047], ["S", "2e", 0.5646, 0.25, 0.3973], ["S", "2e", 0.5963, 0.25, 0.929], ["S", "2e", 0.7678, 0.25, 0.7552], ["S", "2e", 0.9608, 0.25, 0.093]], "relaxed_in": "r²SCAN", "before_relaxation": {"source": "a calculated one from the Alexandria database", "space_group": "P2_1/m", "cell": {"a": 10.705, "b": 3.829, "c": 11.192, "beta": 111.09}, "sites": [["Sc", "2e", 0.1902, 0.25, 0.0439], ["In", "2e", 0.3342, 0.25, 0.4298], ["In", "2e", 0.5901, 0.25, 0.1653], ["In", "2e", 0.9839, 0.25, 0.7028], ["S", "2e", 0.1061, 0.25, 0.4542], ["S", "2e", 0.2388, 0.25, 0.8085], ["S", "2e", 0.5654, 0.25, 0.3979], ["S", "2e", 0.5974, 0.25, 0.9292], ["S", "2e", 0.769, 0.25, 0.7572], ["S", "2e", 0.9607, 0.25, 0.0915]]}}, "values": {"formation_energy_eV_per_atom": -1.039, "energy_above_hull_meV_per_atom": 85, "cohesive_energy_eV_per_atom": 3.93, "band_gap_eV": 1.62, "gap_is_direct": false, "least_direct_gap_eV": 1.84, "density_g_per_cm3": 4.6, "volume_Å3_per_atom": 20.99, "magnetic_order": "none", "dimensions_of_bonding": 3, "is_polar": false, "nearest_neighbours_Å": {"In–S": 2.52, "Sc–S": 2.6}, "neighbours": {"Sc": "8 S at 2.60 to 2.90 Å", "In1, In2 and In3": "6 S at 2.52 to 2.85 Å", "S1": "3 In (2 at 2.52 and 1 at 2.53 Å)", "S2": "3 In (1 at 2.54 and 2 at 2.56 Å) and 1 Sc at 2.90 Å", "S3": "4 In (1 at 2.61, 2 at 2.63 and 1 at 2.69 Å)", "S4 and S5": "3 In at 2.58 to 2.73 Å and 2 Sc at 2.84 to 2.89 Å", "S6": "3 Sc (2 at 2.60 and 1 at 2.70 Å) and 2 In at 2.85 Å"}, "shortest_distances_of_other_pairs_Å": {"Sc–In": 3.63, "In–In": 3.7, "Sc–Sc": 3.8}, "lowest_mixture_of_other_formulas": [{"formula": "In2S3", "space_group": "I4_1/amd", "share_of_atoms": 0.75, "formation_energy_eV_per_atom": -0.767, "structure_is_from": "the Materials Project"}, {"formula": "Sc2S3", "space_group": "Fddd", "share_of_atoms": 0.25, "formation_energy_eV_per_atom": -2.197, "structure_is_from": "the Materials Project"}], "energy_above_that_mixture_meV_per_atom": 85}, "notes_on_the_results": {"notes": ["Through its 8 S, Sc shares faces with 2 Sc and 1 In, edges with 2 Sc and 6 In, and corners with 6 In. Through its 6 S, In1 shares edges with 1 Sc and 6 In, and corners with 2 Sc and 3 In (In–S–In 123 to 125°). Through its 6 S, In2 shares edges with 3 Sc and 4 In, and corners with 2 Sc and 5 In (In–S–In 123 to 131°). Through its 6 S, In3 shares a face with 1 Sc, edges with 2 Sc and 4 In, and corners with 2 Sc and 2 In (In–S–In 131°).", "No moments survive from a start with parallel spins.", "The band gap is indirect, from a point near k = (0.45, 0.18, 0.02) to the zone-boundary point k = (0.5, 0, −0.5). The least direct gap lies at a point near k = (0.51, 0.08, −0.48). Here k is in the reciprocal axes of the conventional cell."]}, "run_times": {"relaxation_and_ground_state": ["The learned potential PET-MAD, first guess at the structure, which DFT may not use (20 atoms): 15 s on 4 vCPUs (AMD EPYC).", "r²SCAN single point (20 atoms, 24 k-points, spin-polarised): 26 s on 4 vCPUs (AMD EPYC).", "r²SCAN single point (20 atoms, 90 k-points): 9 s on 16 vCPUs (AMD EPYC).", "r²SCAN relaxation (20 atoms, 24 k-points, 7 steps): 13 s on 16 vCPUs (AMD EPYC).", "r²SCAN single point with band energies, 4 runs (20 atoms, 24 k-points): from 8 s (bands at 24 k-points) to 15 s (bands at 73 k-points) on 16 vCPUs (AMD EPYC), summing to 47 s.", "Together these used 21 vCPU-minutes."]}}